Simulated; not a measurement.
{"formula": "Lu3TlN", "space_group": "Pm-3m", "property": "optical response and colour of a metal", "method": {"name": "r²SCAN", "program": "dft", "known_error": "In our tests on 21 metals, its reflectance near 633 nm missed the measured one by 4 percentage points in the median, but by 19 to 28 in copper, TiN and AuAl₂, and in an earlier test by 38 in VN."}, "notes": ["The spectrum is that of independent particles, without local fields or spin–orbit coupling. The free electrons' damping isn't calculated, but taken as 0.1 eV. The transitions between bands are smeared by 0.1 eV, and their lifetimes, which would smooth peaks and dips, are left out.", "A reflectance is a flat surface's at normal incidence, and the colour is that of its mirror reflection in daylight. They and ε are means over polarisations. The film is free-standing and has that mean ε, and the sunlight is AM1.5G. The sphere is far smaller than the wavelength, and a value for a range is a mean over photon energy. The dip is the lowest clear local minimum from 390 to 750 nm, and its place is only rough.", "The lowest plasmon is taken as the first energy at which ε₁ rises through zero with an ε₂ under 2, or under 5 if that zero is sharp. The strongest peak of energy loss can lie far higher."], "structure": {"cell": {"a": 4.655}, "sites": [["Lu", "3c", 0, 0.5, 0.5], ["Tl", "1a", 0, 0, 0], ["N", "1b", 0.5, 0.5, 0.5]], "relaxed_in": "r²SCAN", "starting_structure": "a calculated one, made by putting other elements into a structure from the Materials Project or the Crystallography Open Database and relaxing it with the learned potential PET-OMat"}, "values": {"unscreened_plasma_energy_of_free_electrons_eV": 3.36, "lowest_plasmon_eV": 0.74, "interband_onset_eV": 0.97, "width_of_clear_window_above_plasmon_eV": 0.23, "reflectance_percent": {"450 nm": 47, "550 nm": 51, "633 nm": 55, "650 nm": 55}, "permittivity_at_633_nm": {"ε1": 7.5, "ε2": 28}, "dip_in_reflectance": {"wavelength_nm": 480, "reflectance_percent": 46}, "interband_ε2": {"0.5 eV": 0.02, "0.75 eV": 0.0, "1 eV": 1.5, "1.25 eV": 5.9, "1.5 eV": 12, "2 eV": 26, "3 eV": 16, "5 eV": 7.5}, "colour_CIELAB": {"L*": 77, "a*": 3, "b*": 5, "C*": 5}, "sunlight_absorbed_by_an_opaque_piece_percent": 53, "daylight_through_a_10_nm_film_percent": 22, "absorption_of_a_small_sphere_in_water_um2_per_um3": {"400 to 700 nm": 13, "700 to 1350 nm": 1.9}, "mean_interband_ε2_from_800_to_2500_nm": 3.7}, "ground_state": {"method": "r²SCAN", "program": "dft", "energy_above_hull_meV_per_atom": 0, "magnetic_order": "none"}, "notes_on_the_results": {"notes": ["With the transitions between bands, the lowest plasmon lies at 0.74 eV, where the mean ε₁ rises through zero and ε₂, with the free electrons' part, is 2.7. With such a loss a zero counts only if its width is under a fifth of its energy, and this one's width is 0.08 eV, which depends on the assumed damping.", "Up to 8 eV, the mean ε₂ of the transitions between bands has local peaks of 28 at 1.9 eV and 11 at 4.6 eV. It first reaches 1 at 0.97 eV. It stays under 1 from the plasmon up to 0.97 eV, which is a clear window of 0.23 eV.", "Between 0.5 and 5 eV, a small sphere of it in water absorbs with its most prominent peak at 4.12 eV, where its cross-section for each volume is 57 μm² per μm³ and ε is −1.0 + 6.9i. By 5 eV that cross-section has risen further, to 68. The sphere's plasmon needs ε₁ near −3.5 and a small ε₂."]}, "run_times": {"this_property": ["r²SCAN single point with independent-particle optics (5 atoms, 686 k-points, 93 bands, k·p interpolation between the k-points): 25 s on 4 vCPUs (Intel Xeon)."]}}